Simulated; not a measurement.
{"material": "amorphous Al₃₆B₂₅Si₂₂Ge₁₇ oxide", "nominal_atomic_percent": {"Al": 13.36, "B": 9.28, "Ge": 6.31, "O": 62.89, "Si": 8.16}, "how_its_cells_were_made": "The learned potential PET-MAD-S 1.6 cooled 6 melts of about 98 atoms (starting temperature 3800 to 4400 K) at 100 to 120 K/ps, with its pressure corrected to DFT's, to 45% of their starting temperature, and then to 300 K in a few ps. VASP, in r²SCAN+rVV10 without spin, then relaxed each glass's atoms and volume at 0 K. Springs kept the hot anions from pairing. So fast a quench leaves more disorder than a real glass has, and the composition may really crystallise or unmix.", "cell": "Number 1 of 6. One cell's values scatter about the glass's.", "atoms_in_the_cell": {"Al": 13, "B": 9, "Ge": 6, "O": 61, "Si": 8}, "structure": {"method": "A learned potential's quench, last relaxed in r²SCAN+rVV10 by our DFT code.", "cubic_cell_side_angstrom": 10.91, "positions_angstrom": {"Al": [[3.2, 6.71, 8.9], [2.09, 9.43, 5.0], [9.55, 0.08, 10.55], [4.04, 4.03, 7.15], [6.07, 5.49, 7.91], [9.01, 10.68, 2.72], [6.09, 10.86, 1.81], [10.37, 7.99, 4.66], [7.08, 3.57, 5.67], [10.71, 2.67, 4.15], [1.01, 3.5, 1.74], [1.12, 10.31, 9.8], [8.25, 7.12, 9.79]], "B": [[4.63, 4.82, 2.64], [7.31, 1.85, 3.4], [6.97, 10.81, 9.88], [4.94, 2.69, 9.39], [2.15, 0.97, 1.25], [1.42, 7.79, 2.71], [6.86, 5.62, 2.12], [6.05, 10.21, 7.6], [10.69, 10.77, 4.4]], "Ge": [[3.02, 1.43, 9.51], [7.69, 8.07, 7.01], [7.26, 4.2, 10.4], [9.14, 2.61, 1.31], [1.02, 7.98, 7.5], [3.52, 0.44, 3.43]], "O": [[4.8, 10.16, 7.01], [7.46, 5.52, 9.23], [2.17, 2.29, 1.26], [4.16, 5.38, 1.49], [3.81, 8.36, 8.76], [4.75, 0.85, 2.32], [2.56, 7.31, 2.21], [7.35, 5.06, 0.97], [3.85, 4.15, 3.51], [1.48, 5.09, 1.42], [4.29, 5.43, 8.27], [2.67, 10.84, 8.56], [8.76, 9.04, 1.65], [10.77, 3.0, 0.2], [3.37, 1.74, 4.58], [1.42, 3.24, 3.7], [7.74, 2.7, 2.42], [4.17, 2.56, 8.23], [10.83, 0.86, 9.57], [10.25, 3.31, 2.52], [6.02, 10.76, 8.86], [10.32, 3.34, 8.45], [1.81, 6.52, 7.82], [9.9, 9.66, 3.98], [3.58, 9.88, 4.29], [9.42, 0.8, 1.25], [7.14, 9.73, 6.92], [8.49, 7.51, 5.52], [6.84, 2.22, 4.59], [7.33, 6.87, 2.42], [0.81, 8.9, 8.92], [10.83, 8.37, 6.28], [10.15, 6.31, 4.25], [9.65, 7.15, 10.85], [1.78, 2.62, 9.25], [5.91, 3.62, 9.45], [7.06, 7.86, 10.83], [6.33, 7.03, 7.22], [2.86, 3.89, 5.93], [6.14, 9.16, 2.08], [10.11, 0.98, 3.83], [9.63, 5.31, 6.73], [10.42, 2.99, 5.78], [7.4, 0.44, 3.04], [5.73, 4.25, 6.63], [8.76, 7.87, 8.34], [2.79, 6.54, 10.54], [2.44, 9.02, 6.69], [4.47, 1.91, 10.39], [0.92, 10.74, 5.05], [6.62, 0.26, 0.21], [1.27, 8.17, 4.04], [2.23, 0.34, 10.88], [5.96, 4.97, 2.91], [0.26, 7.92, 1.99], [8.27, 10.55, 9.57], [8.11, 3.17, 7.04], [7.9, 4.87, 4.84], [2.08, 0.17, 2.35], [8.3, 2.85, 10.65], [10.72, 9.71, 0.14]], "Si": [[9.63, 3.68, 7.0], [0.2, 2.53, 9.58], [10.14, 8.34, 0.85], [3.53, 9.58, 7.8], [2.71, 6.06, 1.13], [9.01, 5.9, 5.31], [2.88, 3.28, 4.45], [7.21, 8.19, 1.47]]}}, "density": {"method": "The volume that VASP's r²SCAN+rVV10 gave after the learned potential's quench.", "known_error": "It was 4% from the measured density (root mean square) in 45 oxide glasses and dense films.", "g_per_cm3": 2.67}, "thermal_conductivity": {"method": "Calculated by the harmonic theory of Allen and Feldman, in r²SCAN+rVV10 without spin, by our plane-wave PAW DFT code. That relaxed the cell's atoms again at its volume, to 0.003 eV/Å, and found its force constants by perturbation theory, at 500 eV and Γ. They were interpolated to 4×4×4 wavevectors, with the long-ranged forces of the Born charges. A mode's diffusivity sums its couplings to the others by the heat flux, and we gave that sum's delta function a Gaussian's standard deviation of 1.6 meV, which is four spacings of the lower half of the modes. The modes have Bose–Einstein statistics, and the structure is frozen at every temperature. Anharmonicity, the long free paths of sound waves, any electrons' heat and a film's interfaces are left out.", "known_error": "It usually reads low, and it failed its check on films. For about 55 bulk oxide glasses at room temperature, it gave a median 0.8 of the measured value, and 0.65 to 1.1 for eight in ten. About a quarter of those were measured as diffusivities, which we multiplied by our own heat capacities. For 19 oxide and nitride films the median was 0.8 too, but that range was 0.5 to 1.6, and it predicted the changes between one laboratory's films no better than assuming none. In–Zn and In–Ga–Zn oxides read 0.45 to 0.75, and no oxide of Hf or Zr could be checked. Other temperatures are nearly unchecked, and the cold values can be much lower still, as Si₃N₄'s was at 100 K.", "at_300_k_w_per_m_k": 0.693, "along_x_y_and_z_at_300_k_w_per_m_k": [0.645, 0.685, 0.749], "by_temperature_w_per_m_k": {"100 K": 0.351, "150 K": 0.483, "200 K": 0.576, "250 K": 0.643, "300 K": 0.693, "400 K": 0.76, "500 K": 0.8, "600 K": 0.826}}, "dielectric_response": {"method": "Perturbation theory in r²SCAN+rVV10 by our DFT code, on a shifted 2×2×2 mesh, with the ions' part from the harmonic modes at Γ. One soft mode can dominate that part in a cell.", "known_error": "These weren't themselves checked against measurements. In 356 oxide cells both constants were a median 2% above those of a method in VASP, whose static constant erred by about 25% against measured oxides. That one was 1.6 to 1.8 times too high for five of nine films with much La or Zr, and only 0.4 to 0.6 of the four highest measured constants, those of Nb₂O₅, SrTa₂O₆, LaLuO₃ and a bismuth borate.", "electronic_dielectric_constant": 2.39, "static_dielectric_constant": 5.22, "mean_born_charges_e": {"Al": 2.71, "B": 2.17, "Ge": 3.21, "O": -1.63, "Si": 3.16}}, "run_times": ["r²SCAN+rVV10 relaxation, perturbation theory with a field and Allen–Feldman sums in our DFT code (97 atoms): 385 s on 16 vCPUs (AMD EPYC)."]}